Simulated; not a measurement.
{"formula": "Mg6ZnGa5", "space_group": "Cmmm", "property": "optical response and colour of a metal", "method": {"name": "r²SCAN", "program": "dft", "known_error": "In our tests on 21 metals, its reflectance near 633 nm missed the measured one by 4 percentage points in the median, but by 19 to 28 in copper, TiN and AuAl₂, and in an earlier test by 38 in VN."}, "notes": ["The spectrum is that of independent particles, without local fields or spin–orbit coupling. The free electrons' damping isn't calculated, but taken as 0.1 eV. The transitions between bands are smeared by 0.1 eV, and their lifetimes, which would smooth peaks and dips, are left out.", "A reflectance is a flat surface's at normal incidence, and the colour is that of its mirror reflection in daylight. They and ε are means over polarisations. The film is free-standing and has that mean ε, and the sunlight is AM1.5G. The sphere is far smaller than the wavelength, and a value for a range is a mean over photon energy. The dip is the lowest clear local minimum from 390 to 750 nm, and its place is only rough.", "The lowest plasmon is taken as the first energy at which ε₁ rises through zero with an ε₂ under 2, or under 5 if that zero is sharp. The strongest peak of energy loss can lie far higher. Over 8 eV ε₁ often grazes zero, so the plasmon can be many eV wide, and another zero could have counted. Its energy hasn't been tested against measurement."], "values": {"unscreened_plasma_energy_of_free_electrons_eV": 8.86, "least_unscreened_plasma_energy_over_polarisations_eV": 8.43, "polarisation_of_plasmon_and_onset": "none, as they are those of the mean ε", "lowest_plasmon_eV": 13.05, "interband_onset_eV": null, "reflectance_percent": {"450 nm": 79, "550 nm": 69, "633 nm": 74, "650 nm": 72}, "permittivity_at_633_nm": {"ε1": -13, "ε2": 13}, "dip_in_reflectance": {"wavelength_nm": 550, "reflectance_percent": 69}, "interband_ε2": {"0.5 eV": 70, "0.75 eV": 23, "1 eV": 21, "1.25 eV": 34, "1.5 eV": 16, "2 eV": 15, "3 eV": 11, "5 eV": 2.0}, "plasmonic_quality_−ε1/ε2_at_633_nm": 0.98, "colour_CIELAB": {"L*": 87, "a*": 5, "b*": -5, "C*": 7}, "sunlight_absorbed_by_an_opaque_piece_percent": 17, "daylight_through_a_10_nm_film_percent": 18, "width_of_hyperbolic_range_eV": 0.0, "absorption_of_a_small_sphere_in_water_um2_per_um3": {"400 to 700 nm": 8.5, "700 to 1350 nm": 1.9}, "mean_interband_ε2_from_800_to_2500_nm": 28}, "structure": {"cell": {"a": 4.237, "b": 12.734, "c": 8.109}, "sites": [["Mg", "4k", 0, 0, 0.2529], ["Mg", "8n", 0, 0.3334, 0.2439], ["Zn", "2b", 0.5, 0, 0], ["Ga", "2c", 0.5, 0, 0.5], ["Ga", "4i", 0, 0.16, 0], ["Ga", "4j", 0, 0.1705, 0.5]], "relaxed_in": "r²SCAN", "starting_structure": "a calculated one from the Alexandria database"}, "ground_state": {"method": "r²SCAN", "program": "dft", "energy_above_hull_meV_per_atom": 55, "magnetic_order": "none"}, "notes_on_the_results": {"notes": ["The free electrons' plasma energy is 8.86 eV (9.2 along a, 9.0 along b and 8.4 along c). With the transitions between bands, the lowest plasmon lies at 13.05 eV, where the mean ε₁ rises through zero and ε₂, with the free electrons' part, is 0.13.", "Up to 8 eV, the mean ε₂ of the transitions between bands has local peaks of 37 at 1.2 eV and 22 at 2.4 eV. It is already over 1 at 0.3 eV, the lowest energy that is looked at, so no onset is given. A clear window, in which it stays under 1 just above the plasmon, is looked for only where the plasmon lies under 5 eV.", "At 633 nm, by axis, ε is −25 + 9.9i along a, −25 + 9.7i along b and 12 + 19i along c. Depending on the polarisation, it reflects 87% along a, 87% along b and 48% along c, a contrast of 40 points by the unrounded values.", "Between 0.5 and 5 eV, a small sphere of it in water absorbs with its most prominent peak at 1.79 eV, where its cross-section for each volume is 12 μm² per μm³ and ε is −4.0 + 5.9i for the polarisation that absorbs most. By 5 eV that cross-section has risen further, to 69. The sphere's plasmon needs ε₁ near −3.5 and a small ε₂.", "From 1.84 eV to 2.08 eV, ε₁ is negative for one polarisation and positive for another. But to count as hyperbolic it has to be larger in size than ε₂ in both, and no such range is 0.05 eV wide. Within that stretch it comes nearest at 1.92 eV, where ε is −27 + 10i along a, −27 + 10i along b and 9.0 + 13i along c."]}, "run_times": {"this_property": ["r²SCAN single point with independent-particle optics (12 atoms, 300 k-points, 137 bands, k·p interpolation between the k-points): 3.2 min on 4 vCPUs (AMD EPYC)."]}}